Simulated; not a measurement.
{"formula": "LiHoGe", "space_group": "P-62m", "property": "plasma frequency and Fermi velocity", "method": {"name": "r²SCAN", "program": "Our DFT code and BoltzTraP2 26.3.1", "known_error": "In our tests on 28 metals, its plasma frequencies missed the measured ones by 13% in the median and were mostly too high, most of all in the magnets Fe and FeSn, at 1.7 and 2.6 times the measured."}, "notes": ["BoltzTraP2 interpolated the bands from 4123 irreducible k-points. The sums over the Fermi surface are at 300 K, without spin–orbit coupling. The plasma frequency is Drude's, unscreened. All electrons are taken to have one mean free path λ, which isn't calculated. Correlations that make electrons heavier are left out.", "The remaining notes are on the crystal's structure and ground state.", "Ho is calculated as trivalent, with its 4f electrons held in the core, so their moment and levels are left out. Its PAW file is pslibrary's, regenerated with an added f projector that was set by agreement with VASP."], "caution": "Some of these results are doubtful; see the notes after them.", "values": {"plasma_frequency_eV": 0.86, "rms_fermi_velocity_1e5_m_per_s": 3.82, "resistivity_times_mean_free_path_1e-16_ohm_m2": 283, "lowest_plasma_frequency_eV": 0.6, "highest_plasma_frequency_eV": 1.22, "resistivity_times_mean_free_path_along_best_axis_1e-16_ohm_m2": 162, "resistivity_times_mean_free_path_along_worst_axis_1e-16_ohm_m2": 452}, "structure": {"cell": {"a": 7.019, "c": 4.212}, "sites": [["Li", "3f", 0.233, 0, 0], ["Ho", "3g", 0.5768, 0, 0.5], ["Ge", "1b", 0, 0, 0.5], ["Ge", "2c", "1/3", "2/3", 0]], "relaxed_in": "r²SCAN", "starting_structure": "a calculated one from the Materials Project"}, "ground_state": {"method": "r²SCAN", "program": "our DFT code", "energy_above_hull_meV_per_atom": 0, "magnetic_order_without_4f_moments": "none"}, "notes_on_the_results": {"notes": ["The plasma frequency is 0.60 eV in the ab plane and 1.22 along c, with a root mean square of 0.86. On their own k-mesh, these sums have 0.039 states per eV and atom at the Fermi level.", "The resistivity times λ is 452 × 10⁻¹⁶ Ω m² in the ab plane and 162 along c, with a harmonic mean of 283.", "In this method it has few carriers, whose number rests on a slight overlap of the bands, so these figures are only rough.", "The remaining notes are on the crystal's structure and ground state.", "Learned potentials relaxed some other structures of this formula and put them higher, and DFT didn't calculate them, so one may still be lower.", "The ground state's bands, in r²SCAN, touch or overlap only slightly, and that functional can close a real gap."]}, "run_times": {"this_property": ["Our DFT code, r²SCAN single point with band energies (9 atoms, 360 k-points, bands at 48 k-points): 26 s on 4 vCPUs (AMD EPYC).", "Our DFT code, r²SCAN single point with band energies, 11 runs (9 atoms, 360 k-points): from 7 s (bands at 126 k-points) to 45 s (bands at 2,062 k-points) on 16 vCPUs (AMD EPYC), summing to 3.9 min.", "BoltzTraP2, band interpolation and Boltzmann transport, 5 runs (9 atoms, 6 bands): from 4 s (252 irreducible k-points) to 20 s (1,540 irreducible k-points) on 4 vCPUs (AMD EPYC), summing to 40 s.", "BoltzTraP2, band interpolation and Boltzmann transport (9 atoms, 6 bands, 4,123 irreducible k-points): 1.8 min on 32 vCPUs (Intel Xeon).", "Together these used 2.0 vCPU-hours."]}}